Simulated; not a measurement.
{"material": "amorphous In₅₄Ga₁₉Al₁₄Sn₁₃ oxide", "family": "amorphous oxide semiconductors", "design": {"base": "In", "second": "Al", "second_percent": 14, "third": "Sn", "third_percent": 13, "fourth": "Ga", "fourth_percent": 19}, "nominal_atomic_percent": {"Al": 5.46, "Ga": 7.41, "In": 21.05, "O": 61.01, "Sn": 5.07}, "method": "One cell of this glass, which learned potentials quenched from the melt and DFT then relaxed. One cell's values scatter about the glass's. Springs kept the hot anions from pairing. So fast a quench leaves more disorder than a real glass has, and the composition may really crystallise or unmix. VASP then calculated the cells in r²SCAN+rVV10 at one k-point, without spin. A cell counts as relaxed if no force is over 0.15 eV/Å. A learned potential proposes how the ions follow a strain or a field, and directions in which it slides are pinned. That can leave one cell's modulus a fifth too high. The moduli are Voigt's averages, an upper bound. Neighbours are counted within 1.32 times the cation's usual distance to its three nearest anions, and their means are over the cations. The mean bond length averages each kind of bond's median. The formation energy is from the elements' crystals and molecules, whose runs had their own cutoff and k-meshes, with no correction. The electrons' responses are plain r²SCAN's. ε∞ is from our DFT code, by perturbation theory on a 3×3×3 mesh, with the cells as VASP had relaxed them. The ions' part of κ is VASP's, with Born charges from a finite field at one k-point. The spectrum is VASP's, of independent electrons on a 3×3×3 mesh, with the empty bands raised by HSE06's shift. Tauc's line is fitted where α is 30,000 to 200,000 per cm, and no gap is given where it ends well below the cells' lowest transitions. The index is at 633 nm, from our DFT code's ε∞, with that spectrum's dispersion.", "check_against_measurements": {"summary": "Against measurements on dense films and bulk glasses of oxides and oxynitrides, this method's mean error, and its root-mean-square error in a change, were: density 1% low and 5% (45 cases); Young's modulus 18% low and 21% (29 cases); index 1% high and 3% (34 cases); dielectric constant κ 3% low and 37% (76 cases); Tauc gap 13% low and 23% (31 cases, and 1 with no value). Over amorphous materials of all sorts, they were 1% high and 2% for 50 bond lengths, and 1% high and 13% for 53 coordination numbers. No formation energy or thermal conductivity was compared. Those cases had ε∞ from VASP's finite field at one k-point, so the index and κ with our DFT code's ε∞ haven't been compared with measurements.", "properties": {"density": {"bar": "met", "least_change_taken_as_resolved": "12%"}, "Young's modulus": {"bar": "missed, with an error in a change of 21% (23% among films), against a bar of 11% and 64% for predicting no change", "least_change_taken_as_resolved": "26%"}, "refractive index": {"bar": "missed, with an error in a change of 4.1% among films, against a bar of 3.5% and 19% for predicting no change", "least_change_taken_as_resolved": "7%"}, "dielectric constant κ": {"bar": "missed, with an error in a change of 37% (45% among films), against a bar of 15% and 90% for predicting no change", "least_change_taken_as_resolved": "57%"}, "mean bond length": {"bar": "missed, with an error in a change of 2.7% among films, against a bar of 2% and 22% for predicting no change", "least_change_taken_as_resolved": "4%"}, "mean coordination number": {"bar": "missed, with an error in a change of 13% (15% among films), against a bar of 10% and 69% for predicting no change", "least_change_taken_as_resolved": "17%"}}}, "atoms_in_the_cell": {"Al": 6, "Ga": 7, "In": 21, "O": 61, "Sn": 5}, "density_g_per_cm3": 6.045, "youngs_modulus_gpa": 104.559, "mean_coordination": 5.179, "mean_bond_length_angstrom": 2.051, "formation_energy_ev_per_atom": -2.005, "static_dielectric_constant": 13.668, "refractive_index": 2.064, "bulk_modulus_gpa": 100.081, "shear_modulus_gpa": 39.43, "electronic_dielectric_constant": 4.055, "hse06_gap_between_levels_at_gamma_ev": 2.274, "failures": [], "structure_from_the_learned_potential": {"cubic_cell_side_angstrom": 10.883, "positions_angstrom": {"Al": [[7.366, 4.397, 1.726], [0.895, 8.111, 5.502], [8.53, 4.592, 4.779], [2.533, 10.321, 7.968], [4.013, 8.783, 4.236], [6.04, 2.964, 4.148]], "Ga": [[2.844, 3.016, 4.056], [9.459, 10.15, 10.621], [7.693, 1.268, 2.195], [10.762, 7.567, 0.701], [4.085, 7.617, 6.782], [4.561, 1.486, 6.63], [5.996, 1.057, 10.372]], "In": [[10.088, 5.292, 9.36], [5.084, 6.639, 1.855], [1.715, 6.981, 8.43], [8.022, 0.617, 5.31], [1.855, 0.046, 5.179], [7.357, 2.963, 7.625], [2.363, 2.524, 9.24], [10.853, 2.554, 3.313], [9.192, 2.504, 10.379], [1.523, 4.901, 0.686], [7.263, 9.011, 2.427], [4.548, 8.775, 10.253], [9.228, 8.172, 7.506], [4.331, 4.493, 6.614], [1.691, 0.1, 0.487], [7.052, 10.251, 8.113], [4.452, 0.096, 2.361], [9.773, 6.537, 3.323], [4.855, 5.513, 9.557], [2.188, 5.937, 3.546], [0.756, 3.906, 6.318]], "O": [[5.409, 9.41, 3.214], [10.761, 3.872, 10.802], [9.195, 6.595, 0.34], [2.277, 2.189, 0.468], [8.617, 6.546, 8.605], [1.446, 2.051, 4.885], [8.837, 3.728, 8.807], [3.523, 6.132, 7.823], [9.655, 8.338, 2.298], [3.506, 0.037, 6.612], [8.101, 2.812, 1.225], [7.166, 3.67, 5.352], [5.165, 2.658, 10.55], [6.214, 0.551, 1.25], [6.366, 1.068, 6.792], [0.655, 5.273, 7.819], [0.325, 7.983, 7.157], [5.882, 7.378, 9.083], [0.189, 9.331, 0.156], [3.838, 2.091, 2.754], [0.304, 9.559, 4.63], [8.328, 9.779, 4.11], [2.305, 0.405, 9.366], [3.097, 4.337, 10.201], [5.119, 8.696, 5.669], [3.585, 2.73, 7.568], [6.413, 8.262, 0.709], [0.681, 6.389, 1.967], [10.228, 0.757, 9.787], [6.682, 1.363, 3.786], [3.71, 7.292, 3.3], [3.528, 4.971, 1.944], [5.826, 4.297, 8.098], [8.582, 4.837, 2.972], [5.966, 3.877, 2.657], [9.029, 10.364, 7.21], [5.197, 6.193, 5.836], [9.266, 1.275, 3.536], [4.569, 2.743, 5.148], [3.128, 8.681, 8.357], [8.371, 9.109, 9.569], [0.695, 2.503, 7.9], [0.517, 6.664, 4.619], [2.649, 8.185, 5.599], [7.372, 8.53, 6.764], [3.503, 10.021, 0.767], [0.842, 6.589, 10.234], [9.058, 1.966, 6.581], [5.392, 10.494, 9.327], [6.77, 7.088, 3.277], [8.724, 10.657, 1.402], [3.08, 10.228, 3.771], [10.171, 3.956, 4.869], [8.522, 6.327, 5.259], [2.586, 4.543, 5.205], [0.983, 10.613, 7.1], [3.956, 6.906, 0.073], [7.527, 1.327, 9.355], [1.477, 3.831, 2.804], [0.588, 0.549, 2.272], [6.607, 5.483, 0.494]], "Sn": [[10.372, 0.919, 7.72], [3.951, 3.212, 1.079], [7.533, 7.182, 10.238], [6.704, 7.358, 5.284], [10.072, 10.2, 3.053]]}}, "structure_relaxed_by_dft": {"cubic_cell_side_angstrom": 10.835, "positions_angstrom": {"Al": [[7.353, 4.374, 1.662], [0.879, 8.112, 5.508], [8.434, 4.555, 4.732], [2.504, 10.289, 7.943], [3.973, 8.784, 4.21], [5.919, 2.889, 4.086]], "Ga": [[2.807, 3.028, 4.023], [9.406, 10.083, 10.565], [7.645, 1.272, 2.185], [10.701, 7.51, 0.721], [4.065, 7.605, 6.758], [4.515, 1.509, 6.689], [5.991, 1.108, 10.284]], "In": [[10.083, 5.238, 9.325], [5.029, 6.658, 1.838], [1.726, 6.943, 8.419], [7.953, 0.612, 5.295], [1.841, 0.086, 5.155], [7.342, 2.946, 7.605], [2.223, 2.566, 9.288], [10.765, 2.559, 3.262], [9.238, 2.451, 10.348], [1.603, 4.913, 0.723], [7.226, 8.966, 2.399], [4.534, 8.726, 10.185], [9.176, 8.11, 7.437], [4.286, 4.48, 6.587], [1.696, 0.057, 0.492], [7.0, 10.184, 8.074], [4.414, 0.114, 2.316], [9.717, 6.502, 3.341], [4.869, 5.444, 9.525], [2.167, 5.958, 3.581], [0.72, 3.882, 6.271]], "O": [[5.368, 9.367, 3.162], [0.129, 3.711, 10.612], [9.157, 6.493, 0.336], [2.514, 2.063, 0.537], [8.61, 6.493, 8.555], [1.392, 2.075, 4.852], [8.719, 3.75, 8.895], [3.523, 6.1, 7.809], [9.589, 8.284, 2.283], [3.478, 0.048, 6.591], [8.175, 2.804, 1.241], [7.084, 3.607, 5.261], [5.362, 2.805, 10.524], [6.158, 0.597, 1.217], [6.33, 1.068, 6.79], [0.673, 5.245, 7.776], [0.335, 7.968, 7.17], [5.849, 7.344, 9.013], [0.188, 9.266, 0.169], [3.949, 2.129, 2.833], [0.299, 9.533, 4.595], [8.274, 9.704, 4.11], [2.219, 0.419, 9.328], [3.134, 4.302, 10.212], [5.09, 8.703, 5.631], [3.538, 2.749, 7.641], [6.393, 8.23, 0.67], [0.678, 6.357, 1.999], [10.221, 0.707, 9.731], [6.604, 1.298, 3.765], [3.642, 7.324, 3.254], [3.559, 4.953, 2.014], [5.836, 4.304, 8.007], [8.518, 4.835, 2.934], [5.956, 3.784, 2.56], [8.973, 10.306, 7.13], [5.121, 6.179, 5.754], [9.203, 1.258, 3.544], [4.511, 2.743, 5.187], [3.118, 8.654, 8.323], [8.33, 9.039, 9.509], [0.646, 2.49, 7.852], [0.483, 6.656, 4.65], [2.63, 8.177, 5.567], [7.304, 8.468, 6.75], [3.484, 9.902, 0.767], [0.85, 6.538, 10.216], [9.009, 1.988, 6.553], [5.331, 10.493, 9.273], [6.718, 7.039, 3.235], [8.655, 10.599, 1.39], [3.046, 10.226, 3.731], [10.092, 3.963, 4.813], [8.439, 6.287, 5.24], [2.547, 4.549, 5.183], [0.966, 10.553, 7.049], [3.913, 6.86, 0.056], [7.566, 1.261, 9.308], [1.46, 3.814, 2.759], [0.545, 0.563, 2.223], [6.569, 5.457, 0.452]], "Sn": [[10.308, 0.891, 7.669], [4.097, 3.222, 1.12], [7.505, 7.122, 10.165], [6.642, 7.342, 5.236], [10.009, 10.152, 3.035]]}}, "run_times": ["r²SCAN response to a field in our DFT code, 4 runs (100 atoms): 25 to 34 s each on one H100."]}